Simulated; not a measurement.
{"formula": "Ta4NiAl", "space_group": "P4/mcc", "property": "electric field gradients and quadrupole couplings", "method": {"name": "r²SCAN", "program": "our DFT code", "known_error": "In our tests on 74 crystals, 83 quadrupole couplings of various elements lay typically 10% from the measured ones, and within 25% four times in five, though small ones can be far off."}, "notes": ["The gradients are for atoms at rest. Vzz is the tensor's principal value of largest size. A coupling is the size of eQVzz/h, for the isotope's tabulated quadrupole moment Q (Stone, IAEA, INDC(NDS)-0833, 2021).", "Spin–orbit coupling is left out, which can move the gradients at and beside Ta. In our tests it moved some heavy elements' by next to nothing, and Bi's in Bi₂Se₃ by over half.", "The gradient at Ni is less sure than the known error says. In our repeats of gradients over 0.3 × 10²¹ V/m² that passed our other checks, our DFT code's and VASP's sizes differed by over a quarter at 17 of 48 sites of Ni and 12 of 44 of Ir, against 4% of all others."], "caution": "Some of these results are doubtful; see the notes after them.", "structure": {"cell": {"a": 6.292, "c": 4.954}, "sites": [["Ta", "8m", 0.1445, 0.332, 0], ["Ni", "2a", 0, 0, 0.25], ["Al", "2c", 0.5, 0.5, 0.25]], "relaxed_in": "r²SCAN", "starting_structure": "a calculated one from the Alexandria database"}, "values": {"sites": {"Ta": {"Vzz_1e21_V_per_m2": 8.51, "asymmetry": 0.06, "isotope": "181Ta", "quadrupole_coupling_size_MHz": 652, "highest_NQR_line_MHz": 140}, "Ni": {"Vzz_1e21_V_per_m2": 7.34, "asymmetry": 0.0, "isotope": "61Ni", "quadrupole_coupling_size_MHz": 28.8, "highest_NQR_line_MHz": 14.4}, "Al": {"Vzz_1e21_V_per_m2": 0.66, "asymmetry": 0.0, "Vzz_axis": "along c (towards a neighbouring Al)", "isotope": "27Al", "quadrupole_coupling_size_MHz": 2.32, "highest_NQR_line_MHz": 0.697}}}, "ground_state": {"method": "r²SCAN", "program": "our DFT code", "energy_above_hull_meV_per_atom": 46, "magnetic_order": "none"}, "notes_on_the_results": {"notes": ["By Löwdin's projections, Al's p orbital along the axis of Vzz holds 0.79 electrons, and the two across it 0.96 each on average. These counts move charge from anions to cations, so they compare only between sites with like neighbours, and to about 0.03 electron. In our tests an imbalance of under 0.2 electron followed the gradient poorly.", "At Ta and Ni, a coarser mesh of k-points may change the gradient by up to a quarter, or by 0.04 × 10²¹ V/m² where it is small."]}, "run_times": {"this_property": ["Our DFT code, r²SCAN single point with electric field gradients (12 atoms, 882 k-points): 12 s on 16 vCPUs (AMD EPYC).", "Our DFT code, r²SCAN single point with electric field gradients (12 atoms, 432 k-points): 23 s on 4 vCPUs (AMD EPYC).", "Our DFT code, r²SCAN single point (12 atoms, 432 k-points): 34 s on 4 vCPUs (AMD EPYC).", "Together these used 7.0 vCPU-minutes."]}}